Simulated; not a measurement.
{"material": "amorphous SiO₂/largely crystalline HfO₂ with an oxide layer of 75% Y and 25% Sc", "family": "dipole layers between amorphous silica and largely crystalline hafnia", "design": {"dopant": "Y", "codopant": "Sc", "share": 25}, "added_cations_1e14_per_cm2": {"Sc": 1.81, "Y": 5.44}, "method": "Learned potentials made this structure. NEP89 quenched the two films, and PET-MAD relaxed them, and then, with every mass set to 25 u, melted the middle of the stack at 5000 K, held it at 3200 K for 4.5 ps, cooled it to 1400 K in 9 ps and then to 100 K, and relaxed it. r²SCAN at 500 eV (PAW, Γ point, dipole correction) then relaxed it for up to 12 steps, towards 0.12 eV/Å. Atoms tagged 0 stayed where the potentials put them, and those tagged 2 moved as one body. The undoped stacks' and crystalline oxides' values were calculated beforehand in the DFT code, with the same PAW files. A threshold shift is the vacuum step of a blank, which is the same stack with a layer of HfO₂, less this stack's.", "check_against_measurements": "This method missed its check: for six elements, differences between mean shifts were 0.32 V off, where 0.25 was allowed and predicting no change gives 0.44. That supports a large change's direction, and not its size. The other quantities are unchecked. Measured with Sc alone, in other stacks: −0.05 V for a whole film of its oxide, with fixed charge taken out (Adachi et al., ECS Transactions 11(4), 157, 2007). Measured with Y alone, in other stacks: −0.14 V for 0.1 nm of its oxide, and −0.22 V for 0.7 nm (Zheng et al., IEEE Transactions on Electron Devices, 2022).", "limits": "There is no silicon channel, gate metal or fixed charge, and the layer was put at the interface by hand. The potentials have no explicit long-range electrostatics. PET-MAD's energies favour large dipoles more than r²SCAN's do, so it probably exaggerates differences between layers. The slab's free faces can set its gap. The melt's height is fixed by an assumed volume for each oxide, which the added thickness mostly repeats.", "note": "This is one small glass. Its step scatters from glass to glass by 0.6 to 1.2 V, depending on the layer, so only the mean of many is a prediction. A state's shares are as the DFT code divides it among the atoms, and another division would give other shares.", "zero_of_the_shifts": "The blank only adds HfO₂ to HfO₂, which should shift nothing, yet its vacuum step lies 0.26 ± 0.05 V from that of the stack with no layer, for an unknown cause. So the zero of these shifts is unsure by about that much, and those from the blank were mostly more negative than the measured ones.", "threshold_shift_of_all_cells_V": {"mean": -0.371, "standard_error": 0.071, "cells": 128, "mean_from_the_stack_with_no_layer": -0.106}, "r2SCAN": {"vacuum_step_hafnia_less_silica_eV": 0.074, "slab_gap_eV": 4.166, "highest_filled_state_shares": {"Si": 0.01, "O": 0.94, "Hf": 0.03, "Y": 0.02, "Sc": 0.0}, "lowest_empty_state_shares": {"Si": 0.0, "O": 0.39, "Hf": 0.6, "Y": 0.01, "Sc": 0.0}, "threshold_shift_V": -0.47, "largest_force_left_eV_per_angstrom": 0.092, "dopants": {"Sc": {"effective_coordination_number": 5.57, "oxygen_bond_angstrom": 2.1, "share_of_its_oxygens_on_Si": 0.4, "share_of_its_oxygens_on_Hf": 0.5}, "Y": {"effective_coordination_number": 5.43, "oxygen_bond_angstrom": 2.269, "share_of_its_oxygens_on_Si": 0.53, "share_of_its_oxygens_on_Hf": 0.47}}, "Si_O_Si_bridges": 41, "oxygens_on_one_Si": 14, "O_O_bonds": 0}, "structure_from_the_learned_potentials": {"cell_angstrom": [10.5, 10.5, 30.0], "elements": "Si O O Si Si Si Si O O Si Si O Si O O O O O O Si O O Si O O O O Si O Si O Si O O O O O O Si O O O Si O Si O Si Si O Si O Si Si O O Si O O O O O O O Si O Si O O O O O O O O O O Hf O O O O O O Hf Hf O Hf Hf Hf Hf O Hf O O Hf Hf Hf O O O O O O Hf Hf O O O O O O O Hf O O Hf O O O O O Hf O Hf O O O O O O O Hf O Hf O Hf Hf O O O Hf O Hf Hf Y O O O O Y O O Y O O O O O Sc Y Sc O Y Y", "tags": "11100111110010101000110110011010100010101011100001110010100110110111010111121121121111111211121121112122112111212211122121112212122112112111221111111111111111111111", "positions_angstrom": [[3.685, 0.333, 17.021], [4.619, 4.5, 10.83], [4.055, 7.527, 11.371], [3.596, 3.694, 6.639], [5.059, 10.08, 8.459], [5.394, 4.812, 12.229], [2.576, 7.05, 11.671], [10.094, 1.963, 11.4], [0.864, 5.728, 17.359], [1.342, 9.707, 12.572], [6.963, 6.134, 8.226], [6.933, 4.547, 8.517], [9.539, 0.451, 11.173], [4.485, 0.013, 5.249], [6.131, 3.651, 13.045], [4.47, 0.942, 7.763], [2.141, 0.36, 11.774], [0.477, 1.61, 7.906], [4.698, 9.013, 7.311], [1.615, 8.083, 7.098], [6.447, 8.582, 11.519], [10.303, 5.9, 9.348], [4.222, 6.594, 6.592], [0.182, 4.598, 11.511], [7.848, 3.5, 10.92], [10.227, 4.294, 7.248], [6.672, 10.283, 8.626], [4.865, 8.962, 11.358], [4.309, 5.133, 13.449], [5.058, 1.201, 6.246], [0.846, 1.843, 15.164], [3.952, 9.093, 5.848], [9.927, 10.455, 9.709], [4.401, 7.62, 5.311], [2.312, 8.982, 5.889], [0.42, 6.954, 7.026], [2.121, 5.977, 10.56], [8.428, 6.353, 7.524], [4.378, 3.271, 9.732], [5.656, 6.439, 7.334], [10.238, 9.937, 12.256], [4.059, 3.789, 8.187], [2.903, 1.79, 11.997], [3.345, 2.266, 10.49], [7.224, 3.234, 9.486], [4.502, 2.638, 5.795], [7.608, 0.792, 7.727], [0.862, 3.185, 7.723], [8.03, 2.126, 8.598], [7.174, 7.154, 11.162], [1.582, 9.534, 14.115], [0.912, 5.008, 10.099], [9.959, 5.845, 7.765], [2.048, 3.235, 6.623], [8.021, 0.441, 11.713], [10.395, 0.1, 8.16], [6.965, 6.991, 9.586], [1.39, 3.783, 9.15], [3.802, 5.15, 5.991], [4.517, 9.666, 9.931], [4.006, 1.771, 13.15], [8.996, 0.065, 7.298], [2.445, 4.388, 15.097], [3.098, 5.724, 14.398], [0.916, 9.347, 7.899], [0.223, 3.14, 12.307], [5.776, 2.493, 9.668], [4.54, 9.71, 12.704], [6.688, 1.162, 6.411], [2.213, 6.426, 13.171], [2.917, 7.122, 7.507], [8.627, 7.382, 11.777], [0.233, 5.762, 19.923], [1.498, 3.552, 20.066], [9.288, 0.632, 17.25], [6.746, 0.362, 24.751], [5.945, 8.418, 16.953], [2.286, 7.657, 18.468], [8.676, 6.138, 23.111], [9.522, 2.78, 19.698], [4.273, 9.49, 16.33], [9.94, 4.098, 22.37], [8.854, 0.376, 14.558], [5.518, 2.908, 18.443], [10.194, 4.403, 18.507], [3.404, 7.91, 21.096], [2.695, 9.344, 19.606], [5.048, 7.022, 20.14], [0.241, 2.486, 21.459], [5.274, 5.938, 23.621], [9.152, 7.631, 20.991], [5.578, 2.376, 21.812], [6.515, 1.699, 19.927], [3.586, 9.53, 23.579], [5.867, 10.182, 19.932], [10.325, 6.081, 21.863], [7.612, 7.716, 22.405], [1.698, 0.909, 20.391], [3.584, 3.512, 17.899], [4.634, 8.793, 18.929], [6.658, 4.94, 24.595], [2.188, 0.172, 17.705], [0.378, 7.639, 22.875], [5.506, 9.981, 23.561], [9.483, 6.725, 16.093], [0.798, 8.857, 20.073], [7.42, 2.805, 22.661], [6.061, 6.268, 21.781], [9.778, 3.326, 13.593], [4.142, 2.755, 20.373], [1.998, 2.601, 22.496], [3.831, 1.379, 15.812], [2.75, 0.673, 22.324], [6.072, 8.009, 23.731], [6.54, 9.406, 15.158], [0.268, 7.442, 18.744], [7.024, 1.969, 17.478], [6.391, 0.394, 21.944], [4.632, 4.225, 22.598], [7.396, 6.976, 16.226], [3.52, 6.67, 24.123], [3.007, 4.321, 21.362], [5.784, 4.139, 16.586], [8.458, 1.249, 18.91], [8.555, 9.396, 23.022], [9.899, 0.93, 22.466], [0.923, 3.039, 17.56], [8.911, 2.525, 24.7], [5.608, 6.658, 18.103], [1.847, 5.764, 22.088], [4.466, 1.416, 23.147], [7.132, 5.313, 17.479], [3.774, 5.486, 19.888], [8.188, 1.054, 23.582], [6.47, 8.496, 20.793], [10.102, 9.448, 21.679], [8.312, 4.181, 23.796], [6.674, 4.368, 19.156], [4.025, 10.43, 20.865], [8.897, 10.373, 20.202], [2.47, 7.797, 22.879], [1.465, 9.728, 22.627], [2.353, 2.217, 18.798], [0.47, 3.649, 15.557], [10.325, 6.684, 12.936], [9.099, 4.28, 16.692], [3.651, 6.615, 15.592], [10.314, 8.31, 16.98], [6.402, 6.037, 12.024], [7.823, 2.349, 12.881], [9.39, 7.929, 14.412], [6.858, 9.813, 17.992], [4.766, 3.164, 14.821], [1.79, 2.887, 12.501], [6.335, 1.514, 14.573], [1.481, 8.256, 11.723], [4.406, 0.964, 18.361], [8.962, 6.231, 18.205], [4.828, 0.103, 14.404], [8.027, 9.265, 13.383], [7.546, 0.607, 16.065], [10.46, 5.582, 14.731], [0.252, 10.398, 15.736], [3.113, 5.738, 17.57]]}, "structure_after_r2SCAN": {"cell_angstrom": [10.5, 10.5, 30.0], "elements": "Si O O Si Si Si Si O O Si Si O Si O O O O O O Si O O Si O O O O Si O Si O Si O O O O O O Si O O O Si O Si O Si Si O Si O Si Si O O Si O O O O O O O Si O Si O O O O O O O O O O Hf O O O O O O Hf Hf O Hf Hf Hf Hf O Hf O O Hf Hf Hf O O O O O O Hf Hf O O O O O O O Hf O O Hf O O O O O Hf O Hf O O O O O O O Hf O Hf O Hf Hf O O O Hf O Hf Hf Y O O O O Y O O Y O O O O O Sc Y Sc O Y Y", "tags": "11100111110010101000110110011010100010101011100001110010100110110111010111121121121111111211121121112122112111212211122121112212122112112111221111111111111111111111", "positions_angstrom": [[3.568, 0.47, 16.817], [4.641, 4.56, 10.761], [4.071, 7.492, 11.208], [3.596, 3.694, 6.639], [5.059, 10.08, 8.459], [5.407, 4.893, 12.157], [2.575, 7.107, 11.556], [10.11, 1.989, 11.302], [0.716, 5.897, 17.118], [1.348, 9.769, 12.466], [6.963, 6.134, 8.226], [6.933, 4.547, 8.517], [9.53, 0.485, 11.126], [4.485, 0.013, 5.249], [6.11, 3.716, 12.966], [4.47, 0.942, 7.763], [2.067, 0.451, 11.645], [0.477, 1.61, 7.906], [4.698, 9.013, 7.311], [1.615, 8.083, 7.098], [6.381, 8.648, 11.493], [10.288, 5.915, 9.339], [4.222, 6.594, 6.592], [0.146, 4.646, 11.466], [7.88, 3.524, 10.896], [10.227, 4.294, 7.248], [6.672, 10.283, 8.626], [4.79, 8.963, 11.308], [4.303, 5.245, 13.344], [5.058, 1.201, 6.246], [0.804, 1.944, 15.016], [3.952, 9.093, 5.848], [9.925, 10.432, 9.69], [4.401, 7.62, 5.311], [2.312, 8.982, 5.889], [0.42, 6.954, 7.026], [2.106, 6.001, 10.491], [8.428, 6.353, 7.524], [4.399, 3.301, 9.712], [5.656, 6.439, 7.334], [10.225, 9.964, 12.207], [4.059, 3.789, 8.187], [2.847, 1.857, 11.888], [3.314, 2.324, 10.4], [7.233, 3.24, 9.484], [4.502, 2.638, 5.795], [7.608, 0.792, 7.727], [0.862, 3.185, 7.723], [8.03, 2.126, 8.598], [7.144, 7.244, 11.095], [1.583, 9.609, 14.011], [0.902, 5.02, 10.071], [9.959, 5.845, 7.765], [2.048, 3.235, 6.623], [8.003, 0.487, 11.622], [10.395, 0.1, 8.16], [6.91, 7.061, 9.53], [1.39, 3.783, 9.15], [3.802, 5.15, 5.991], [4.468, 9.714, 9.909], [3.992, 1.808, 12.988], [8.996, 0.065, 7.298], [2.4, 4.539, 14.966], [3.095, 5.852, 14.28], [0.916, 9.347, 7.899], [0.181, 3.178, 12.227], [5.786, 2.501, 9.686], [4.314, 9.639, 12.637], [6.688, 1.162, 6.411], [2.204, 6.544, 13.066], [2.917, 7.122, 7.507], [8.606, 7.514, 11.645], [0.121, 5.94, 19.695], [1.362, 3.745, 19.821], [9.195, 0.778, 17.067], [6.604, 0.559, 24.502], [5.812, 8.522, 16.723], [2.117, 7.813, 18.274], [8.534, 6.336, 22.862], [9.389, 2.959, 19.484], [4.162, 9.632, 16.129], [9.798, 4.295, 22.121], [8.748, 0.501, 14.39], [5.41, 3.069, 18.198], [10.091, 4.568, 18.311], [3.272, 8.087, 20.864], [2.55, 9.495, 19.374], [4.913, 7.2, 19.91], [0.099, 2.682, 21.226], [5.132, 6.136, 23.372], [9.02, 7.816, 20.729], [5.437, 2.577, 21.565], [6.384, 1.876, 19.687], [3.445, 9.727, 23.33], [5.727, 10.361, 19.69], [10.182, 6.273, 21.628], [7.471, 7.914, 22.156], [1.562, 1.119, 20.166], [3.483, 3.68, 17.66], [4.495, 8.952, 18.69], [6.516, 5.137, 24.346], [2.083, 0.305, 17.514], [0.236, 7.837, 22.626], [5.364, 10.178, 23.312], [9.411, 6.808, 15.9], [0.632, 9.104, 19.812], [7.278, 3.002, 22.412], [5.917, 6.452, 21.535], [9.722, 3.354, 13.498], [3.977, 2.92, 20.136], [1.856, 2.799, 22.247], [3.695, 1.5, 15.603], [2.608, 0.871, 22.074], [5.93, 8.206, 23.482], [6.431, 9.483, 14.947], [0.084, 7.639, 18.558], [6.914, 2.09, 17.248], [6.25, 0.591, 21.694], [4.49, 4.423, 22.348], [7.303, 7.091, 16.003], [3.378, 6.867, 23.874], [2.853, 4.508, 21.142], [5.725, 4.249, 16.381], [8.338, 1.436, 18.697], [8.413, 9.593, 22.773], [9.757, 1.127, 22.217], [0.819, 3.2, 17.367], [8.769, 2.723, 24.451], [5.509, 6.804, 17.905], [1.705, 5.962, 21.839], [4.325, 1.613, 22.898], [7.024, 5.471, 17.284], [3.631, 5.668, 19.664], [8.046, 1.252, 23.332], [6.329, 8.677, 20.548], [9.965, 9.648, 21.448], [8.171, 4.378, 23.547], [6.545, 4.515, 18.954], [3.883, 10.6, 20.617], [8.718, 10.557, 19.987], [2.328, 7.995, 22.63], [1.323, 9.926, 22.378], [2.263, 2.391, 18.601], [0.411, 3.759, 15.385], [10.315, 6.816, 12.774], [9.007, 4.43, 16.495], [3.633, 6.768, 15.463], [10.162, 8.449, 16.783], [6.435, 6.102, 11.972], [7.777, 2.358, 12.858], [9.371, 8.033, 14.248], [6.732, 9.928, 17.741], [4.692, 3.247, 14.677], [1.761, 2.967, 12.418], [6.228, 1.569, 14.438], [1.527, 8.352, 11.572], [4.307, 1.121, 18.133], [8.829, 6.368, 18.011], [4.708, 0.182, 14.245], [7.963, 9.323, 13.265], [7.428, 0.674, 15.916], [10.378, 5.662, 14.516], [0.156, 10.505, 15.566], [2.956, 5.894, 17.402]]}, "run_times": ["melt and quench of 2 cells with the learned potential PET-MAD, 64 runs (164 atoms): 2,374 to 6,176 s each on 4 vCPUs (AMD EPYC, Intel Xeon).", "r²SCAN relaxation, 128 runs (164 atoms): 116 to 1,543 s each on 16 vCPUs (AMD EPYC, Intel Xeon).", "HSE06 single point, 4 runs (164 atoms): 417 to 856 s each on 16 vCPUs (AMD EPYC, Intel Xeon)."]}